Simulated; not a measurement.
{"formula": "LaYPd5Ge2", "space_group": "P4/mmm", "property": "plasma frequency and Fermi velocity", "method": {"name": "r²SCAN", "program": "The DFT code and BoltzTraP2 26.3.1", "known_error": "In our tests on 28 metals, its plasma frequencies missed the measured ones by 13% in the median and were mostly too high, most of all in the magnets Fe and FeSn, at 1.7 and 2.6 times the measured."}, "notes": ["BoltzTraP2 interpolated the bands from 798 irreducible k-points. The sums over the Fermi surface are at 300 K, without spin–orbit coupling. The plasma frequency is Drude's, unscreened. All electrons are taken to have one mean free path λ, which isn't calculated. Correlations that make electrons heavier are left out."], "structure": {"cell": {"a": 4.261, "c": 9.132}, "sites": [["La", "1a", 0, 0, 0], ["Y", "1b", 0, 0, 0.5], ["Pd", "1c", 0.5, 0.5, 0], ["Pd", "4i", 0, 0.5, 0.2307], ["Ge", "2h", 0.5, 0.5, 0.3677]], "relaxed_in": "r²SCAN", "starting_structure": "a calculated one from the Alexandria database"}, "values": {"plasma_frequency_eV": 3.53, "rms_fermi_velocity_1e5_m_per_s": 4.92, "resistivity_times_mean_free_path_1e-16_ohm_m2": 20.9, "lowest_plasma_frequency_eV": 3.42, "highest_plasma_frequency_eV": 3.59, "resistivity_times_mean_free_path_along_best_axis_1e-16_ohm_m2": 19.7, "resistivity_times_mean_free_path_along_worst_axis_1e-16_ohm_m2": 23.8}, "ground_state": {"method": "r²SCAN", "program": "dft", "energy_above_hull_meV_per_atom": 62, "magnetic_order": "none"}, "notes_on_the_results": {"notes": ["The plasma frequency is 3.59 eV in the ab plane and 3.42 along c, with a root mean square of 3.53. On their own k-mesh, these sums have 0.36 states per eV and atom at the Fermi level.", "The resistivity times λ is 19.7 × 10⁻¹⁶ Ω m² in the ab plane and 23.8 along c, with a harmonic mean of 20.9."]}, "run_times": {"this_property": ["r²SCAN single point with band energies (9 atoms, 294 k-points, bands at 56 k-points): 17 s on 4 vCPUs (Intel Xeon).", "r²SCAN single point with band energies, 6 runs (9 atoms, 294 k-points): from 10 s (bands at 126 k-points) to 22 s (bands at 798 k-points) on 16 vCPUs (AMD EPYC), summing to 94 s.", "BoltzTraP2, band interpolation and Boltzmann transport, 4 runs (9 atoms): from 4 s (5 bands, 56 irreducible k-points) to 9 s (6 bands, 798 irreducible k-points) on 4 vCPUs (Intel Xeon), summing to 25 s.", "Together these used 28 vCPU-minutes."]}}